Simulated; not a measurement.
{"formula": "Ca6Se5", "space_group": "C2/m", "property": "effective masses", "method": {"name": "r²SCAN+rVV10 without spin–orbit coupling or phonons, as the bare bands' conductivity masses, averaged over each edge's carriers at 300 K", "program": "The DFT code and BoltzTraP2 26.3.1"}, "notes": ["A carrier's mass is the harmonic mean over directions.", "The distance to the next band is the least at one k-point, among the states within 0.1 eV of the edge.", "Coordinates of k are in the reciprocal axes of the conventional cell."], "caution": "Some of these results are doubtful; see the notes after them.", "structure": {"cell": {"a": 7.194, "b": 12.459, "c": 7.195, "beta": 109.5}, "sites": [["Ca", "4i", 0.2534, 0, 0.7481], ["Ca", "8j", 0.2471, 0.3355, 0.7477], ["Se", "2a", 0, 0, 0], ["Se", "4g", 0, 0.3324, 0], ["Se", "4h", 0, 0.1666, 0.5]], "relaxed_in": "r²SCAN+rVV10", "starting_structure": "a calculated one from the Alexandria database"}, "values": {"electron_mass_mₑ": 0.6, "electron_masses_by_direction_mₑ": {"at 13° from [10−1]": 0.57, "at 13° from [101]": 0.59, "along b": 0.66}, "electron_density_of_states_mass_mₑ": 1.3, "effective_density_of_conduction_states_at_300_K_per_cm3": 3.9e+19, "conduction_bottom_at": "zone-boundary point k = (0, 1, 0)", "distance_to_the_next_conduction_band_eV": 0.45, "hole_mass_mₑ": 3.3, "hole_masses_by_direction_mₑ": {"at 2° from [101]": 1.5, "at 2° from [10−1]": 7.9, "along b": 8.8}, "hole_density_of_states_mass_mₑ": 7.9, "effective_density_of_valence_states_at_300_K_per_cm3": 5.6e+20, "valence_top_at": "near k = (0.32, 0.23, 0.29)", "distance_to_the_next_valence_band_eV": 2.59}, "ground_state": {"method": "r²SCAN+rVV10", "program": "dft", "energy_above_hull_meV_per_atom": 50, "magnetic_order": "none"}, "notes_on_the_results": {"notes": ["The gap of these bands, 0.52 eV, is well under HSE06's with spin–orbit coupling, 0.89, so their edges may be other states than the real ones, or have other shapes.", "The remaining notes are on the crystal's structure and ground state.", "At its size, the gap in r²SCAN+rVV10 is typically 20 to 40% too narrow, by our tests, and can be under half the real one."], "on_the_method": {"known_error": "We have no test on bands as narrow as its holes', whose masses depend strongly on the functional, and whose real carriers often hop as small polarons."}}, "run_times": {"this_property": ["r²SCAN+rVV10 single point with band energies, 6 runs (11 atoms, 84 k-points): from 12 s (bands at 14 k-points) to 42 s (bands at 320 k-points) on 16 vCPUs (AMD EPYC), summing to 2.7 min.", "r²SCAN+rVV10 single point with band energies (11 atoms, 84 k-points, bands at 1 k-point): 28 s on 4 vCPUs (AMD EPYC).", "BoltzTraP2, band interpolation and Boltzmann transport (11 atoms, 3 bands, 581 irreducible k-points): 24 s on 4 vCPUs (Intel Xeon).", "Together these used 46 vCPU-minutes."]}}